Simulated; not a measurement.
{"property": "adsorption energy", "adsorbate": "Ru(dmbd)(CO)3", "adsorbate_name": "tricarbonyl(2,3-dimethylbutadiene)ruthenium", "adsorbate_formula": "C9H10O3Ru", "surface": "TiN(111), with a full layer of O in the places of the next N", "series": ["Adsorption of compounds of Ru on TiN(111), with a full layer of O in the places of the next N, changing the ligands", "Adsorption of Ru(dmbd)(CO)3 on TiN(111), changing how the surface is ended"], "definition": "The energy of the slab with one adsorbate, less those of the relaxed clean slab and the free adsorbate, so that a negative one means binding. It has no zero-point, thermal or spin–orbit term.", "method": "Plane-wave PAW DFT, with a dipole correction and Gaussian smearing of 0.2 eV, extrapolated to none. r²SCAN+rVV10 relaxed the slabs at a cutoff of 570 eV with a shifted 2×2 mesh, and their energies are single points with a shifted 3×3 mesh. rev-vdW-DF2 and vdW-DF2 each relaxed the lowest structure and its references again, with no search of its own (so a looser form may be lower in it) and with the slab scaled to its own lattice, at 510 eV (570 for vdW-DF2). The free adsorbate is in a box, at Γ with 0.01 eV of smearing, relaxed from a conformer that the learned potential OrbMol chose. The DFT code's cutoffs are the middle of a smooth edge, and its single points have its search for lower electronic states. The slab's runs have no spin, and that with the adsorbate was tested for a magnetic state.", "slab": "The slab was cut from the bulk crystal, with 7 atomic layers, of which 4 are Ti. The lowest 3 are held at the bulk's places. A held layer of O covers its back. Its cell has 48 Ti, 36 N and 24 O, and one adsorbate on one side, which is 1.08 per nm².", "search": "The learned potential PET-MAD with D3 and another learned potential proposed poses from 240 starts and 48 further moves. DFT took a few steps in 14 trials, and went on to relax 4. The search was for the whole molecule, and didn't look for its reactions, whose products may lie much lower. A further search with PET-MAD, from 80 more starts, let the molecule's ligands slip on its metal, and DFT's trials include its best whole poses. Starts were put in contact, so a barrier may lie between the gas and a structure here.", "known_errors": "This sort of face wasn't checked against measurements. On others r²SCAN+rVV10 mostly bound small adsorbates too strongly, with mean errors of 23% for atoms, radicals and CO on bare metals, 31% for other molecules there and 41% on bare conducting compounds. Against the RPA on its own structures, on Cu, Ru, Mo and TiN, r²SCAN+rVV10 bound molecules more strongly by 0.42 eV on average (44%, in 38 cases), and atoms and radicals by 0.45 eV (12%, in 17). rev-vdW-DF2 did so by 21% and 13%. In 70 random cases, two searches that were at least as thorough as this one differed by over 0.05 eV in five (by up to 1.2 eV, or about 50%), and in a sixth only one of them found a minimum with the molecule whole. So a lower structure is missed in a few per cent or more. In 25 cases, 1.3 to 2 times the area moved the energy by 0.02 eV on average (1%), and 0.19 at most. On ten metallic faces two more held layers moved CO's and O's energies by 0.06 eV on average (2%), and by 0.13 at most.", "notes": ["The full, ordered layer is an idealised ending."], "adsorption_energy_eV": {"r²SCAN+rVV10": -0.65, "rev-vdW-DF2": -0.54, "vdW-DF2": -0.6}, "agreement": "The 3 functionals agree on the sign. They span 0.11 eV, or 17% of r²SCAN+rVV10's value.", "log10_of_the_desorption_rate_per_s": {"about": "Only an estimate, which takes the binding energy for the barrier. Its prefactor of 1e16 per second is assumed, and could be off by two or three powers of ten. Each 0.1 eV of error in the energy is about another, and r²SCAN+rVV10 mostly binds too strongly, so the true rate is probably higher, and may lie outside the range. A reaction may come first.", "150 °C": {"r²SCAN+rVV10": 8, "range_over_the_functionals": [8, 10]}, "300 °C": {"r²SCAN+rVV10": 10, "range_over_the_functionals": [10, 11]}}, "in_r²SCAN+rVV10": {"geometry": {"about": "A bond here is a distance within 0.4 Å of the sum of two covalent radii, or 0.3 Å with H.", "binding": "No atom of it is within bonding distance of the surface, and it has no ordinary hydrogen bond.", "pair_that_comes_nearest_to_a_bond_ang": {"adsorbate O to surface Ti": 3.45}, "height_of_its_lowest_O_over_the_outermost_O_ang": 2.54, "largest_move_in_the_slab_but_for_H_ang": {"Ti": 0.02}, "shortest_distance_to_its_periodic_images_ang": 4.25}, "parts_of_the_energy_eV": {"straining_the_slab": 0.01, "straining_the_adsorbate": 0.01, "between_its_periodic_images_without_the_slab": -0.04, "joining_the_two_in_those_shapes": -0.63}, "rVV10's_term_within_the_whole_eV": -0.53, "bader_charges_e": {"net_on_the_adsorbate's_atoms": 0.04}, "dipole_of_the_free_adsorbate_debye": 3.46, "work_function_clean_and_covered_eV": [5.64, 5.51], "d_band_centre_of_the_clean_site_from_the_fermi_level_eV": {"Ti": 0.7}, "structure": {"about": "In Å, from the slab's nearest atom, with z along the outward normal.", "cell_ang": [[10.347, 0.0, 0.0], [-5.174, 8.961, 0.0], [0.0, 0.0, 30.0]], "adsorbate": ["Ru 1.90 -2.30 4.22", "C 1.95 -0.38 5.30", "C 1.02 -0.26 4.21", "C 1.21 0.77 3.15", "C -0.04 -1.22 4.18", "C -1.06 -1.27 3.09", "C -0.05 -2.19 5.25", "H 2.84 0.24 5.24", "H 1.60 -0.54 6.31", "H 2.26 1.07 3.08", "H 0.89 0.43 2.17", "H 0.63 1.67 3.40", "H -0.66 -0.94 2.13", "H -1.90 -0.62 3.34", "H -1.45 -2.28 2.97", "H -0.76 -3.00 5.15", "H 0.12 -1.87 6.27", "C 3.43 -1.87 3.16", "O 4.37 -1.56 2.58", "C 1.33 -3.77 3.14", "O 0.93 -4.66 2.54", "C 2.79 -3.31 5.58", "O 3.30 -3.89 6.43"], "nearest_atoms_of_the_slab": ["O 0.00 0.00 0.00", "O -2.59 -1.49 0.01", "O 2.59 1.49 0.01", "O 0.00 -5.98 0.00", "O 0.00 -2.98 0.01", "O 2.59 -4.48 0.00", "O 5.18 -2.99 0.00", "O 5.17 0.00 0.00", "O 2.58 -1.49 0.00", "Ti 0.87 1.51 -0.94", "Ti -1.72 0.01 -0.93", "Ti 0.87 -4.47 -0.90", "O 0.00 2.99 0.01", "Ti 0.87 -1.48 -0.93", "O -2.59 1.49 0.00", "Ti -1.72 -2.97 -0.93", "O -2.59 -4.48 0.01", "Ti 6.04 -1.48 -0.91", "Ti 3.46 -2.97 -0.93"]}}, "as_the_other_functionals_relaxed_it": {"rev-vdW-DF2": {"lattice_longer_by_percent": 0.1, "distance_from_its_O_to_Ti_ang": 3.59}, "vdW-DF2": {"lattice_longer_by_percent": 2.5, "distance_from_its_O_to_Ti_ang": 3.63, "note": "Relaxed again without the adsorbate, its slab ended 0.02 eV below its first form in this functional, and its energies count from that lower one."}}, "orbital_levels_from_the_vacuum_eV": {"about": "An empty level within 1.2 eV of the vacuum is left out.", "r²SCAN+rVV10": {"free_adsorbate": {"highest_filled": -5.77, "lowest_empty": -1.55}}}, "runs_below": "They are those on the slab with its adsorbate, and any that ran out of memory. The references' had like inputs, and are left out with their warnings. The first steps were stopped after six on purpose, which the DFT code can call a failure.", "run_times": ["relaxations with a learned potential, and not DFT (131 atoms): 64 s on one shared H100.", "search for poses with the learned potential PET-MAD-S 1.6.0 and D3, 2 runs (131 atoms): 1,031 to 1,214 s each on 16 vCPUs (Intel Xeon).", "r²SCAN+rVV10 first steps from several poses in the DFT code, 4 runs (131 atoms): 605 to 3,368 s each on 8 vCPUs (AMD EPYC, Intel Xeon).", "r²SCAN+rVV10 relaxation, 4 runs (131 atoms): 193 to 627 s each on 8 vCPUs (AMD EPYC).", "r²SCAN+rVV10 single point (131 atoms): 1,542 s on 16 vCPUs (Intel Xeon).", "r²SCAN+rVV10 single point, 3 runs (131 atoms): 868 to 2,005 s each on 8 vCPUs (Intel Xeon).", "run in the DFT code that needed more memory: 558 s on 8 vCPUs (AMD EPYC).", "rev-vdW-DF2 relaxation (131 atoms): 436 s on 8 vCPUs (Intel Xeon).", "rev-vdW-DF2 single point (131 atoms): 223 s on 8 vCPUs (Intel Xeon).", "vdW-DF2 relaxation (131 atoms): 879 s on 8 vCPUs (Intel Xeon).", "vdW-DF2 single point (131 atoms): 87 s on 16 vCPUs (AMD EPYC)."]}